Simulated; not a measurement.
{"formula": "EuFe2As2", "space_group": "I4/mmm", "property": "phonon-limited electrical resistivity", "method": {"name": "An attempt at harmonic phonons and their coupling to each spin's electrons by linear response in PBEsol, without spin–orbit coupling, and then at the Boltzmann equation with the spins held as they came out, whose result our own script scales to the converged plasma energies", "program": "dft"}, "notes": ["Magnons and disorder of the spins are left out. They add to the resistivity and mix the two spins' currents, the more so the nearer the ordering temperature is, which isn't calculated here. PBEsol treats the f electrons of Eu as ordinary band electrons, which is wrong where they are nearly localised.", "These numbers are for spins that are held in order, which can itself make directions differ. If the real crystal orders only below 300 K, or not at all, then at 300 K its current isn't polarised, and any disordered moments may scatter more than the phonons do.", "It's in PBEsol since we don't run r²SCAN's linear response on magnets.", "The remaining notes are on the crystal's structure and ground state.", "r²SCAN can make the volume of a compound of divalent Eu 5% too small.", "r²SCAN puts europium's filled 4f states too high, which often closes a gap.", "In square sheets of Fe in tetrahedra, r²SCAN gives moments that are too large, and often a gap. Real crystals with such sheets are mostly metals, with smaller moments or, as in FeSe and LiFeAs, no magnetic order.", "r²SCAN can give a metal moments that are too large, or that the real one lacks, and can choose the wrong order."], "caution": "Some of these results are doubtful; see the notes after them.", "values": {"resistivity_300K_microohm_cm": null}, "structure": {"cell": {"a": 3.932, "c": 12.344}, "sites": [["Eu", "2a", 0, 0, 0], ["Fe", "4d", 0, 0.5, 0.25], ["As", "4e", 0, 0, 0.3648]], "relaxed_in": "r²SCAN", "starting_structure": "a measured one from the Crystallography Open Database"}, "measured": ["The measured Néel temperature of its Fe atoms is 189 K, from the electrical resistivity, on a single crystal (Wu et al., arXiv:0903.0575, 2009).", "The measured resistivity is 410 μΩ cm, in the basal plane, at room temperature, by a four-probe technique, on a single crystal (Wu et al., arXiv:0903.0575, 2009).", "A measured resistivity includes scattering by defects, and in a magnet by spins."], "ground_state": {"method": "r²SCAN", "program": "dft", "energy_above_hull_meV_per_atom": 0, "magnetic_order": "antiferromagnetic"}, "notes_on_the_results": {"notes": ["No value is given. PBEsol relaxes it to a rather different crystal.", "The run's numbers follow all the same. They may be far off.", "The DFT code relaxed the crystal again in PBEsol, starting from the ground state's magnetic order, where its volume is 16.3% smaller and its cell's proportions change by 20%. The moments within its atoms' spheres are 47% below the ground state's. Linear response gave its harmonic phonons and their coupling to each spin's electrons, on a mesh that stands for a supercell 11 Å wide.", "With the spins held as they came out, the Boltzmann equation gives a perfect crystal 33.1 μΩ cm from phonons at 300 K, as the inverse of its mean conductivity. It is 51.8 in the plane of a and b, and 19.3 along c. The mean free path, weighted by the current, is 5.73 nm.", "Carriers, in PBEsol: those of each spin have a plasma energy of 1.80 eV and 0.46 states per eV per atom, with λ = 0.22 and λ_tr = 0.21. λ_tr counts each collision by how much it turns the current.", "The two spins conduct alike along every direction, so the current isn't polarised.", "By Drude's formula, the resistivity is scaled from the plasma energies on the Fermi surface's mesh to the converged ones. On half as many points along each axis of that mesh, it differs by up to 8%. For any spin that carries much of the current, the full mesh's density of states is within 3% of the converged one. The phonons' own mesh wasn't refined. At q = (0.25, 0.25, 0.5) and q = (0.5, 0, 0.5) in the reciprocal axes of the cell that is given, where a distortion would double the magnetic cell, the phonons are merely interpolated, so an instability there could be missed.", "The remaining notes are on the crystal's structure and ground state.", "In its magnetic order, a distortion strains the crystal by up to 2.0%, which is averaged out in the structure that is given."], "on_the_method": {"known_error": "It leaves out magnons and disorder of the spins, and in our tests it gave 0.24 to 0.79 times the measured resistivities of seven magnets that are ordered at 300 K, and Fe's current a polarisation of 21%, against 77% measured in a film (arXiv:2412.20531), but no crystal in those tests has f electrons among its bands. Those runs had passed the checks that this one failed."}}, "run_times": {"this_property": ["PBEsol single point (10 atoms, 60 k-points, spin-polarised): 16 s on 4 vCPUs (Intel Xeon).", "PBEsol single point (10 atoms, 640 k-points, spin-polarised): 18 s on 16 vCPUs (Intel Xeon).", "PBEsol relaxation, 2 runs (10 atoms, spin-polarised): 12 s (216 k-points, 11 steps) and 22 s (256 k-points, 6 steps) on 16 vCPUs.", "PBEsol DFPT electron–phonon coupling with its ground state and Boltzmann resistivity (10 atoms, 216 k-points, 8-point q-mesh, 4,096-point fine k- and q-mesh, spin-polarised): 82 min on 60 vCPUs (Intel Xeon).", "Together these used 82 vCPU-hours."]}}